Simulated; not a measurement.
{"formula": "KCaBO3", "space_group": "P6_3/mmc", "property": "Bader charges", "method": {"name": "r²SCAN, with Bader's analysis of the density", "program": "our DFT code", "known_error": "In our tests on over 100 crystals, our DFT code's and VASP's mean charges of an element differed by 0.01 e in the median, and by about 0.3 e at most, in perchlorates, where our DFT code's match a calculation with all the electrons."}, "notes": ["A Bader charge is not an oxidation state: in a salt it's usually smaller, and in an alloy it also counts how the atoms share the space.", "Our own script averages the atoms' charges, and gives any maximum of the density on a bond between two like atoms of a non-metal or metalloid to those atoms.", "The remaining notes are on the crystal's structure and ground state.", "The gap in r²SCAN is typically 20 to 30% too narrow, by our tests."], "values": {"mean_charges_e": {"K": 0.83, "Ca": 1.61, "B": 2.39, "O": -1.61}, "mean_basin_volumes_Å3": {"K": 17.9, "Ca": 11.8, "B": 1.6, "O": 16.5}}, "structure": {"cell": {"a": 5.476, "c": 6.213}, "sites": [["K", "2c", "1/3", "2/3", 0.25], ["Ca", "2a", 0, 0, 0], ["B", "2d", "1/3", "2/3", 0.75], ["O", "6h", 0.8129, 0.6258, 0.25]], "relaxed_in": "r²SCAN", "starting_structure": "a calculated one from the Alexandria database"}, "ground_state": {"method": "r²SCAN", "program": "our DFT code", "energy_above_hull_meV_per_atom": 0, "magnetic_order": "none"}, "run_times": {"this_property": ["Our DFT code, r²SCAN single point with Bader charges (12 atoms, 294 k-points): 33 s on 4 vCPUs (Intel Xeon)."]}}